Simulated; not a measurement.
{"property": "core-level binding energies and their shifts (XPS)", "surface": "bare Al(111)", "species": "WCl5 (tungsten pentachloride), adsorbed whole. Its W is bonded to 4 Al of the surface; 4 of its Cl are each bonded to 1 Al of the surface.", "structure_from": "r²SCAN+rVV10 in our DFT code relaxed it, after a search with a learned potential. It's the lowest structure found in which the adsorbate stays whole, and its reactions, which may lead lower, weren't searched for. In that functional it lies at -2.90 eV from the clean slab and the free adsorbate.", "series": ["Core levels after adsorption of compounds of W on bare Al(111), changing the ligands", "Core levels after adsorption of the compounds MCl5 on bare Al(111), changing the central atom M", "Core levels after adsorption of WCl5 on the close-packed faces of bare metals, changing the metal"], "slab": "The slab was cut from the bulk crystal, with 4 atomic layers. The lowest 2 are held at the bulk's places. Here its cell has 64 Al, W and 5 Cl in all, on 1.10 nm², which makes 0.91 of the added species per nm².", "definition": "A binding energy is the energy that takes one electron out of that atom's core shell, with the other electrons relaxed and the nuclei held, as in the main line of an X-ray photoelectron spectrum (XPS). It counts from the Fermi level. For a shift from a gas, the clean face's work function is added. A shift is this line less the other, so that a positive one is a higher binding energy. Its initial-state part is the change in the depth of the shell's Kohn–Sham level without a hole, and its final-state part is the rest, which is negative where the hole is better screened. Satellites, multiplets and vibrations are left out.", "method": "Plane-wave PAW DFT in VASP 6.6.1, in r²SCAN, RPBE and PBEsol, all on that one structure, with a cutoff of 450 eV, real-space projectors, Gaussian smearing of 0.15 eV, a Γ-centred 3×3 mesh, and the Coulomb kernel cut off across the vacuum. The PAW files are Al_GW, W_sv_GW and Cl_GW. Each energy is the difference of two self-consistent total energies, with and without the hole (ΔSCF). The hole is spherical and has no spin, and the rest of the core is frozen. The runs are spin-polarised, with a free moment. The electron goes to the Fermi level. Our own classical correction, for a charge and its mirror image with the calculated dipole, takes out the repulsion of the hole's periodic images. Where a run lost the species' moment, it was started again with a moment held at first and then freed, and the lower state is used, unless that start failed or strongly magnetised the slab. Charges are Bader's, from critic2, and count the hole's own. They're only a rough guide to a shift, since a hole makes its atom's basin swell, and the border between two atoms of one element moves easily. So a species' gain of Bader electrons overstates what the hole draws from the slab, most of all where its atom is bonded to the surface. A bond here is a distance within about 0.4 Å of the sum of two covalent radii.", "scale": "The calculation gives only differences, so each functional is made to match one measured line of each element, which no shift depends on: W 4f7/2 at 31.4 eV from the Fermi level in tungsten (as given by the X-Ray Data Booklet); Cl 2p3/2 at 207.39 eV in HCl gas (as given by Beach, 1985); Al 2p3/2 at 72.7 eV from the Fermi level in aluminium (as given by Preobrajenski et al., 2021).", "known_errors": "Our lab check was on faces of metals, clean and with atoms or small molecules. r²SCAN missed 19 measured shifts of the substrate's own top atoms by 0.07 eV on average, or 20% of their mean size (RPBE by 0.06 eV and PBEsol by 0.06 eV), and by 0.1 at most, and had the right sign in 15 of the 15 of 0.2 eV or more. It missed 34 binding energies by 0.20 eV on average, or 0.05% (RPBE by 0.26 eV and PBEsol by 0.27 eV), and by 0.7 at most. In a change of those from one species or surface to another it missed by 0.29 eV, or 23% of the changes' mean size. That met our own marks. It had no case like this one, with such a species on this sort of substrate, so these values' errors may be larger. A transition metal's own line in a compound is less sure: r²SCAN missed 6 measured shifts of Ti, Cr, Fe and Co between gases by 0.45 eV on average, or 18% (HSE06 by 0.30 eV). The scale of W is set in a metallic crystal, and carries over to other materials less well. On such scales r²SCAN's binding energies of gases were off from measurements by -0.1 to +0.1 eV for Sn, -1.2 to -0.3 eV for Ti, -1.1 to -0.3 eV for Cr, +0.3 to +0.4 eV for Fe and +0.2 to +0.9 eV for Co (at most 0.3%), and no other element was tested. A distance between such a line and another element's has that error too, and shifts between like compounds should be surer. On the molecules by which we chose the PAW files, r²SCAN's shifts differed on average from those of all-electron PySCF, whose whole core relaxes, by 0.07 eV for W (1%; 4 molecules; 0.03 eV in the final-state part alone), 0.09 eV for Cl (3%; 7 molecules; 0.03 eV in the final-state part alone) and 0.15 eV for Al (6%; 6 molecules; 0.09 eV in the final-state part alone). In tests on Al, Cu or Ru, a line moved by 0.02 eV on average and 0.07 at most with the holes twice as far apart, at the same coverage (6 holes, in PBEsol); by 0.01 eV on average and 0.02 at most with a finer k-mesh (6 holes, in PBEsol); by 0.04 eV on average and 0.14 at most with a cutoff of 600 eV and exact projectors (6 holes, in r²SCAN). At the top of a tall species the holes' distance moved one by 0.11 eV. No thicker slab of a metal was tested. No shift of a surface species from a free molecule was checked against measurements, and such a one also has the error of the face's vacuum level. The lines are for this coverage, and include the field of the species in the other cells. In three PBEsol tests outside metals, a quarter of the coverage moved a line by 0.14 to 0.37 eV, or 14 to 27% of the species' change to the vacuum level. A line also depends on its structure: bonds 0.02 Å shorter moved one molecule's Hf 4f by 0.22 eV.", "substrate": {"about": "Its own lines are of a hole in a supercell of 64 atoms of the bulk crystal, at the slab's calculated lattice. The scales' crystals have lattices of their own, so even a pure metal's line can differ a little from the one that sets its scale.", "binding_energy_eV": {"Al 2p3/2": {"r²SCAN": 72.65, "RPBE": 72.64, "PBEsol": 72.64}}, "clean_face's_work_function_eV": {"r²SCAN": 4.07, "RPBE": 3.97, "PBEsol": 4.1}, "work_function_with_the_species_in_r²SCAN_eV": 5.41}, "lines": [{"line": "W 4f7/2", "atom": "W1", "which_is": "W in WCl5, bonded to 5 Cl, and to 4 Al of the surface", "atoms_like_it_with_itself": 1, "bond_lengths_ang": {"Cl": [2.36, 2.45, 2.48, 2.49, 2.59], "surface Al": [2.59, 2.73, 3.03, 3.08]}, "height_over_the_clean_face's_outermost_heavy_atom_ang": 2.3, "doubt": "The atom has a moment, so its measured line is split by the hole's spin, and this is only about the mean of those parts.", "binding_energy_eV": {"r²SCAN": 31.77, "RPBE": 31.68, "PBEsol": 31.64}, "shifts": [{"from": "free WF6's W bonded to 6 F", "eV": {"r²SCAN": -10.03, "RPBE": -9.53, "PBEsol": -9.45}, "initial-state_part_in_r²SCAN_eV": -5.71, "final-state_part_in_r²SCAN_eV": -4.32}], "in_r²SCAN": {"bader_charge_without_and_with_the_hole_e": [0.49, 0.06], "species'_gain_of_bader_electrons_with_the_hole": 1.26, "moment_without_and_with_the_hole_muB": [1.15, 0.04], "correction_for_the_hole's_images_already_included_eV": 0.0}}, {"line": "Cl 2p3/2", "atom": "Cl2", "which_is": "Cl in WCl5, bonded to W, and to Al of the surface", "atoms_like_it_with_itself": 4, "bond_lengths_ang": {"W": [2.59], "surface Al": [2.43]}, "height_over_the_clean_face's_outermost_heavy_atom_ang": 2.4, "binding_energy_eV": {"r²SCAN": 198.58, "RPBE": 198.63, "PBEsol": 198.69}, "shifts": [{"from": "free HCl's Cl bonded to H", "eV": {"r²SCAN": -4.74, "RPBE": -4.8, "PBEsol": -4.6}, "initial-state_part_in_r²SCAN_eV": -0.56, "final-state_part_in_r²SCAN_eV": -4.18}], "in_r²SCAN": {"bader_charge_without_and_with_the_hole_e": [-0.74, -0.11], "species'_gain_of_bader_electrons_with_the_hole": 0.62, "range_of_the_like_atoms'_initial-state_shifts_from_this_one_eV": [-0.05, 0.18], "correction_for_the_hole's_images_already_included_eV": -0.01}}, {"line": "Cl 2p3/2", "atom": "Cl3", "which_is": "Cl in WCl5, bonded to W", "atoms_like_it_with_itself": 1, "bond_lengths_ang": {"W": [2.36]}, "height_over_the_clean_face's_outermost_heavy_atom_ang": 4.6, "doubt": "The hole draws much of an electron from the slab, although it lies over 4 Å above the surface. That state may be weak in a spectrum, whose main line would then lie higher.", "binding_energy_eV": {"r²SCAN": 197.28, "RPBE": 197.42, "PBEsol": 197.48}, "shifts": [{"from": "free HCl's Cl bonded to H", "eV": {"r²SCAN": -6.04, "RPBE": -6.0, "PBEsol": -5.81}, "initial-state_part_in_r²SCAN_eV": -2.16, "final-state_part_in_r²SCAN_eV": -3.88}], "in_r²SCAN": {"bader_charge_without_and_with_the_hole_e": [-0.54, 0.02], "species'_gain_of_bader_electrons_with_the_hole": 0.94, "correction_for_the_hole's_images_already_included_eV": -0.11}}, {"line": "Al 2p3/2", "atom": "Al4", "which_is": "surface Al bonded to 6 Al, and to Cl and W of the species", "atoms_like_it_with_itself": 2, "bond_lengths_ang": {"Al": [2.8, 2.8, 2.81, 2.81, 2.84, 3.01], "species Cl": [2.38], "species W": [2.73]}, "height_over_the_clean_face's_outermost_heavy_atom_ang": 0.4, "binding_energy_eV": {"r²SCAN": 72.89, "RPBE": 72.91, "PBEsol": 72.9}, "shifts": [{"from": "the substrate's own line", "eV": {"r²SCAN": 0.24, "RPBE": 0.26, "PBEsol": 0.26}, "initial-state_part_in_r²SCAN_eV": 0.16, "final-state_part_in_r²SCAN_eV": 0.08}], "in_r²SCAN": {"bader_charge_without_and_with_the_hole_e": [0.7, -0.74], "range_of_the_like_atoms'_initial-state_shifts_from_this_one_eV": [0.0, 0.33], "correction_for_the_hole's_images_already_included_eV": 0.0}}, {"line": "Al 2p3/2", "atom": "Al5", "which_is": "surface Al bonded to 7 Al, and to Cl and W of the species", "atoms_like_it_with_itself": 1, "bond_lengths_ang": {"Al": "2.77 to 3.02", "species Cl": [2.28], "species W": [3.08]}, "height_over_the_clean_face's_outermost_heavy_atom_ang": 0.3, "binding_energy_eV": {"r²SCAN": 73.15, "RPBE": 73.15, "PBEsol": 73.14}, "shifts": [{"from": "the substrate's own line", "eV": {"r²SCAN": 0.5, "RPBE": 0.51, "PBEsol": 0.5}, "initial-state_part_in_r²SCAN_eV": 0.46, "final-state_part_in_r²SCAN_eV": 0.04}], "in_r²SCAN": {"bader_charge_without_and_with_the_hole_e": [0.77, -0.43], "correction_for_the_hole's_images_already_included_eV": 0.0}}, {"line": "Al 2p3/2", "atom": "Al6", "which_is": "surface Al bonded to 9 Al, and to W of the species", "atoms_like_it_with_itself": 1, "bond_lengths_ang": {"Al": "2.71 to 3.01", "species W": [2.59]}, "height_over_the_clean_face's_outermost_heavy_atom_ang": -0.1, "binding_energy_eV": {"r²SCAN": 72.24, "RPBE": 72.29, "PBEsol": 72.3}, "shifts": [{"from": "the substrate's own line", "eV": {"r²SCAN": -0.41, "RPBE": -0.35, "PBEsol": -0.34}, "initial-state_part_in_r²SCAN_eV": -0.47, "final-state_part_in_r²SCAN_eV": 0.06}], "in_r²SCAN": {"bader_charge_without_and_with_the_hole_e": [0.32, -1.56], "correction_for_the_hole's_images_already_included_eV": 0.0}}, {"line": "Al 2p3/2", "atom": "Al7", "which_is": "surface Al bonded to 7 Al, and to Cl of the species", "atoms_like_it_with_itself": 1, "bond_lengths_ang": {"Al": "2.79 to 2.99", "species Cl": [2.43]}, "height_over_the_clean_face's_outermost_heavy_atom_ang": 0.3, "binding_energy_eV": {"r²SCAN": 73.07, "RPBE": 73.08, "PBEsol": 73.08}, "shifts": [{"from": "the substrate's own line", "eV": {"r²SCAN": 0.42, "RPBE": 0.44, "PBEsol": 0.43}, "initial-state_part_in_r²SCAN_eV": 0.47, "final-state_part_in_r²SCAN_eV": -0.05}], "in_r²SCAN": {"bader_charge_without_and_with_the_hole_e": [0.5, -0.73], "correction_for_the_hole's_images_already_included_eV": 0.0}}], "agreement_of_the_functionals": {"shifts_whose_sign_they_agree_on": 7, "shifts_whose_sign_they_disagree_on": 0, "their_mean_span": "0.16 eV, or 5% of the shifts' mean size"}, "clean_face's_top_atoms'_binding_energies_in_r²SCAN_eV": ["Al bonded to 9 Al, 0.0 Å deep: 72.58", "Al bonded to 12 Al, 2.3 Å deep: 72.63"], "structure": {"about": "In Å, with z along the outward normal. The atoms with lines are numbered, and the rest of the species and the slab's nearest atoms follow.", "cell_ang": [[11.281, 0.0, 0.0], [-5.641, 9.77, 0.0], [0.0, 0.0, 22.0]], "atoms": ["W1 0.00 0.00 0.00", "Cl2 1.29 -2.25 0.15", "Cl3 0.12 -0.25 2.34", "Al4 -1.01 1.70 -1.88", "Al5 -2.25 -0.82 -1.93", "Al6 0.47 -0.87 -2.40", "Al7 1.84 -3.26 -1.99", "Cl 2.12 1.25 0.35", "Cl -1.20 2.09 0.46", "Cl -2.17 -1.18 0.32", "Al 1.82 1.50 -1.90", "Al 0.50 -2.52 -4.56", "Al -0.98 -0.04 -4.55", "Al 1.88 -0.04 -4.58", "Al 3.24 -5.66 -2.25", "Al 0.46 4.05 -2.28", "Al -3.79 1.59 -2.27", "Al -0.97 -3.38 -2.34", "Al 4.68 -3.29 -2.24", "Al 3.36 -0.87 -2.37", "Al 0.46 -5.75 -2.24", "Al -5.14 -0.87 -2.26", "Al -3.76 -3.30 -2.29", "Al 3.27 -2.52 -4.58", "Al -2.35 2.39 -4.54", "Al 0.45 2.34 -4.48", "Al 1.87 -4.93 -4.55", "Al -2.34 -2.47 -4.55", "Al -3.75 -0.07 -4.55"]}, "run_times": ["the ground state of a slab in VASP, in PBEsol and then RPBE and then r²SCAN (70 atoms): 1,901 s on 16 vCPUs (AMD EPYC).", "the ground state of a slab in VASP, in r²SCAN and then RPBE and then PBEsol (70 atoms): 1,076 s on 16 vCPUs (AMD EPYC).", "a core hole of a slab in VASP, in PBEsol and then RPBE and then r²SCAN, 7 runs (70 atoms): 1,708 to 3,558 s each on 16 vCPUs (AMD EPYC, Intel Xeon).", "a core hole of a slab in VASP, in r²SCAN and then RPBE and then PBEsol (70 atoms): 1,079 s on 16 vCPUs (AMD EPYC)."]}